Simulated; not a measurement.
{"series": "The asymmetric 38.8° boundary (-8 -11 10)/(16 -5 -2) (Σ95) in cubic conductors", "what_changes": "the conductor", "about": "These values are gathered from the members' own records, and the series may have further members that aren't given here. A pair of members is compared in the methods that have both. The methods disagree on it if two put it in opposite orders, each by more than any stated margin, and it's otherwise too close to tell if one is within that margin. Signs are counted likewise. A percentage is null where the mean size is within the margin. Agreement between methods doesn't show that they're right.", "quantities": [{"quantity": "the specific resistance at 300 K, in fΩ m²", "methods_and_checks": [{"for": ["Cu (fcc)", "Ir (fcc)", "Mo (bcc)", "Rh (fcc)"], "about": "Plane-wave DFT, of one flat boundary in a small repeat, which r²SCAN relaxed from learned potentials' proposals. A resistance is from the Landauer transmission, and leaves out the perfect crystals' ballistic one. This method missed its lab check. As a share of what measured polycrystals show for each boundary crossed, which is itself uncertain by up to twofold, the median resistance of three to five clean general boundaries was about 110% in Al, 30% in Cu and 30% in Ni. Against less certain measurements it was about 110% in Ag, 50% in Au and 90% in Mo. In Zn the search gave too few boundaries to compare. Earlier studies by this method missed too, as real boundaries in bulk metals resisted more than the calculated ones. These energies haven't been compared with measurements."}, {"for": ["Al3Sc (L12)", "NiAl (CsCl type)", "RuAl (CsCl type)"], "about": "Plane-wave DFT, of one flat boundary in a small repeat, which r²SCAN relaxed from learned potentials' proposals. A resistance is from the Landauer transmission, and leaves out the perfect crystals' ballistic one. We found no usable measurement of the resistance of a boundary or fault in such a compound. On elemental metals' clean boundaries this method missed its lab check, as in earlier studies, since real polycrystals resisted up to several times as much. These energies haven't been compared with measurements."}], "members": [{"member": "Cu (fcc)", "note": "In PBEsol: a crystal's potential in the slab strays from its bulk's by over 0.15 eV somewhere, so the slab may be too short.", "r²SCAN": 0.206, "PBEsol": 0.206, "LAK": 0.211}, {"member": "Al3Sc (L12)", "r²SCAN": 1.92, "PBEsol": 1.9, "LAK": 1.95}, {"member": "Ir (fcc)", "r²SCAN": 0.656, "PBEsol": 0.638, "LAK": 0.692, "PBEsol+SOC": 0.663}, {"member": "Mo (bcc)", "r²SCAN": 0.914, "PBEsol": 0.877, "LAK": 0.963}, {"member": "NiAl (CsCl type)", "note": "In r²SCAN another form, within 0.02 J/m² of this one, resists 6% more.", "r²SCAN": 0.894, "PBEsol": 0.863, "LAK": 0.938}, {"member": "Rh (fcc)", "note": "Fewer than two of the independent searches ended on a form that r²SCAN puts within 0.03 J/m² of this one, so a lower one may well exist.", "r²SCAN": 0.445, "PBEsol": 0.45, "LAK": 0.438}, {"member": "RuAl (CsCl type)", "note": "In r²SCAN another form, within 0.01 J/m² of this one, resists 17% less.", "r²SCAN": 1.53, "PBEsol": 1.44, "LAK": 1.63}], "agreement": {"margin": 0.06, "all methods": {"on_each_member's_sign": {"agree": 7, "disagree": 0}, "on_each_pair's_order": {"agree": 20, "disagree": 0, "too_close_to_tell": 1}}, "PBEsol against r²SCAN": {"on_each_member's_sign": {"agree": 7, "disagree": 0}, "on_each_pair's_order": {"agree": 20, "disagree": 0, "too_close_to_tell": 1}, "mean_difference": -0.0273, "mean_absolute_difference_as_percent_of_the_mean_size": 3.1, "mean_absolute_difference_in_changes_between_members_as_percent_of_their_mean_size": 4.9}, "LAK against r²SCAN": {"on_each_member's_sign": {"agree": 7, "disagree": 0}, "on_each_pair's_order": {"agree": 20, "disagree": 0, "too_close_to_tell": 1}, "mean_difference": 0.0367, "mean_absolute_difference_as_percent_of_the_mean_size": 4.1, "mean_absolute_difference_in_changes_between_members_as_percent_of_their_mean_size": 5.6}}}, {"quantity": "the energy, in J/m²", "methods_and_checks": [{"for": ["Cu (fcc)", "Ir (fcc)", "Mo (bcc)", "Rh (fcc)"], "about": "Plane-wave DFT, of one flat boundary in a small repeat, which r²SCAN relaxed from learned potentials' proposals. A resistance is from the Landauer transmission, and leaves out the perfect crystals' ballistic one. This method missed its lab check. As a share of what measured polycrystals show for each boundary crossed, which is itself uncertain by up to twofold, the median resistance of three to five clean general boundaries was about 110% in Al, 30% in Cu and 30% in Ni. Against less certain measurements it was about 110% in Ag, 50% in Au and 90% in Mo. In Zn the search gave too few boundaries to compare. Earlier studies by this method missed too, as real boundaries in bulk metals resisted more than the calculated ones. These energies haven't been compared with measurements."}, {"for": ["Al3Sc (L12)", "NiAl (CsCl type)", "RuAl (CsCl type)"], "about": "Plane-wave DFT, of one flat boundary in a small repeat, which r²SCAN relaxed from learned potentials' proposals. A resistance is from the Landauer transmission, and leaves out the perfect crystals' ballistic one. We found no usable measurement of the resistance of a boundary or fault in such a compound. On elemental metals' clean boundaries this method missed its lab check, as in earlier studies, since real polycrystals resisted up to several times as much. These energies haven't been compared with measurements."}], "members": [{"member": "Cu (fcc)", "note": "In PBEsol: a crystal's potential in the slab strays from its bulk's by over 0.15 eV somewhere, so the slab may be too short.", "r²SCAN": 1.04, "PBEsol": 1.1, "RPBE": 0.85}, {"member": "Al3Sc (L12)", "r²SCAN": 1.17, "PBEsol": 1.15, "RPBE": 0.98}, {"member": "Ir (fcc)", "r²SCAN": 1.93, "PBEsol": 2.1, "RPBE": 1.76}, {"member": "Mo (bcc)", "r²SCAN": 2.27, "PBEsol": 2.2, "RPBE": 2.02}, {"member": "NiAl (CsCl type)", "note": "In r²SCAN another form, within 0.02 J/m² of this one, resists 6% more.", "r²SCAN": 1.27, "PBEsol": 1.17, "RPBE": 1.04}, {"member": "Rh (fcc)", "note": "Fewer than two of the independent searches ended on a form that r²SCAN puts within 0.03 J/m² of this one, so a lower one may well exist.", "r²SCAN": 1.64, "PBEsol": 1.82, "RPBE": 1.48}, {"member": "RuAl (CsCl type)", "note": "In r²SCAN another form, within 0.01 J/m² of this one, resists 17% less.", "r²SCAN": 1.79, "PBEsol": 1.79, "RPBE": 1.6}], "agreement": {"margin": 0.03, "all methods": {"on_each_member's_sign": {"agree": 7, "disagree": 0}, "on_each_pair's_order": {"agree": 19, "disagree": 0, "too_close_to_tell": 2}}, "PBEsol against r²SCAN": {"on_each_member's_sign": {"agree": 7, "disagree": 0}, "on_each_pair's_order": {"agree": 19, "disagree": 0, "too_close_to_tell": 2}, "mean_difference": 0.0314, "mean_absolute_difference_as_percent_of_the_mean_size": 5.4, "mean_absolute_difference_in_changes_between_members_as_percent_of_their_mean_size": 24.4}, "RPBE against r²SCAN": {"on_each_member's_sign": {"agree": 7, "disagree": 0}, "on_each_pair's_order": {"agree": 21, "disagree": 0}, "mean_difference": -0.197, "mean_absolute_difference_as_percent_of_the_mean_size": 12.4, "mean_absolute_difference_in_changes_between_members_as_percent_of_their_mean_size": 6.8}}}]}